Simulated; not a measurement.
{"material": "amorphous SiO₂/largely crystalline HfO₂ with an oxide layer of 50% Ga and 50% Zr", "family": "dipole layers between amorphous silica and largely crystalline hafnia", "design": {"dopant": "Zr", "codopant": "Ga", "share": 50}, "added_cations_1e14_per_cm2": {"Ga": 3.63, "Zr": 3.63}, "method": "Learned potentials made this structure. NEP89 quenched the two films, and PET-MAD relaxed them, and then, with every mass set to 25 u, melted the middle of the stack at 5000 K, held it at 3200 K for 4.5 ps, cooled it to 1400 K in 9 ps and then to 100 K, and relaxed it. r²SCAN at 500 eV (PAW, Γ point, dipole correction) then relaxed it for up to 12 steps, towards 0.12 eV/Å. Atoms tagged 0 stayed where the potentials put them, and those tagged 2 moved as one body. The undoped stacks' and crystalline oxides' values were calculated beforehand in the DFT code, with the same PAW files. A threshold shift is the vacuum step of a blank, which is the same stack with a layer of HfO₂, less this stack's.", "check_against_measurements": "This method missed its check: for six elements, differences between mean shifts were 0.32 V off, where 0.25 was allowed and predicting no change gives 0.44. That supports a large change's direction, and not its size. The other quantities are unchecked. No measured shift was compared for Ga. No measured shift was compared for Zr.", "limits": "There is no silicon channel, gate metal or fixed charge, and the layer was put at the interface by hand. The potentials have no explicit long-range electrostatics. PET-MAD's energies favour large dipoles more than r²SCAN's do, so it probably exaggerates differences between layers. The slab's free faces can set its gap. The melt's height is fixed by an assumed volume for each oxide, which the added thickness mostly repeats.", "note": "This is one small glass. Its step scatters from glass to glass by 0.6 to 1.2 V, depending on the layer, so only the mean of many is a prediction. A state's shares are as the DFT code divides it among the atoms, and another division would give other shares.", "zero_of_the_shifts": "The blank only adds HfO₂ to HfO₂, which should shift nothing, yet its vacuum step lies 0.26 ± 0.05 V from that of the stack with no layer, for an unknown cause. So the zero of these shifts is unsure by about that much, and those from the blank were mostly more negative than the measured ones.", "threshold_shift_of_all_cells_V": {"mean": 0.006, "standard_error": 0.062, "cells": 125, "mean_from_the_stack_with_no_layer": 0.278}, "r2SCAN": {"vacuum_step_hafnia_less_silica_eV": -1.569, "slab_gap_eV": 4.46, "highest_filled_state_shares": {"Si": 0.0, "O": 0.94, "Hf": 0.06, "Ga": 0.0, "Zr": 0.0}, "lowest_empty_state_shares": {"Si": 0.03, "O": 0.49, "Hf": 0.16, "Ga": 0.14, "Zr": 0.17}, "threshold_shift_V": -0.406, "largest_force_left_eV_per_angstrom": 0.091, "dopants": {"Ga": {"effective_coordination_number": 4.04, "oxygen_bond_angstrom": 1.878, "share_of_its_oxygens_on_Si": 0.5, "share_of_its_oxygens_on_Hf": 0.29}, "Zr": {"effective_coordination_number": 5.46, "oxygen_bond_angstrom": 2.095, "share_of_its_oxygens_on_Si": 0.37, "share_of_its_oxygens_on_Hf": 0.53}}, "Si_O_Si_bridges": 42, "oxygens_on_one_Si": 12, "O_O_bonds": 0}, "structure_from_the_learned_potentials": {"cell_angstrom": [10.5, 10.5, 29.0], "elements": "Si Si O O O Si O Si Si O O Si O O Si O O O O O O Si O O Si Si Si Si O O O Si O O O O Si O Si O O O O O Si O O O Si O O Si O Si O O Si O O O Si O Si O O O O O Si O Si O O O O Hf O Hf O Hf O O Hf O Hf Hf O O Hf O O O Hf O Hf O Hf O O O Hf O Hf O Hf Hf O Hf O O O O O O O O O O O O Hf O O O O Hf Hf O O Hf O O O Hf Hf Hf O Hf O O Hf O O O O Ga O O Zr Ga O Ga Zr O O O Zr O O O Zr O O O O Ga", "tags": "0110110001000111101101101011110110011101111111001001001110100000110001002121111122221222211212122111112211122121112121212212121212222122211122111111111111111111111111", "positions_angstrom": [[5.265, 9.789, 6.258], [7.533, 5.791, 9.298], [8.357, 6.977, 12.436], [4.364, 3.748, 6.663], [8.7, 5.416, 10.358], [1.356, 7.68, 11.394], [2.082, 4.79, 7.314], [4.171, 7.804, 8.272], [0.012, 1.104, 6.985], [1.867, 0.492, 12.377], [4.382, 6.175, 7.991], [0.307, 8.926, 5.994], [2.952, 1.602, 7.468], [8.83, 1.639, 12.19], [9.019, 8.172, 11.551], [6.223, 2.006, 12.979], [4.174, 5.926, 11.192], [5.263, 8.869, 7.636], [0.038, 4.105, 11.445], [0.033, 8.25, 12.094], [6.665, 4.502, 8.784], [2.845, 10.3, 11.299], [1.782, 2.932, 9.199], [0.81, 10.486, 6.097], [8.862, 0.256, 13.037], [8.231, 9.89, 6.231], [3.072, 2.041, 15.765], [5.174, 7.154, 10.93], [2.556, 4.037, 12.102], [10.285, 0.123, 13.8], [0.596, 0.721, 8.483], [4.082, 4.469, 11.842], [7.805, 3.918, 13.169], [3.448, 6.298, 5.622], [4.139, 8.991, 5.332], [4.279, 10.336, 12.041], [1.118, 1.022, 13.685], [7.209, 2.816, 10.626], [2.056, 1.378, 8.801], [1.698, 6.238, 15.873], [9.112, 8.176, 9.897], [2.467, 3.572, 16.024], [6.524, 6.737, 10.137], [0.756, 2.56, 13.415], [10.289, 5.153, 10.248], [0.793, 5.102, 13.774], [1.498, 8.148, 5.203], [10.365, 4.466, 8.79], [7.55, 2.601, 12.178], [6.758, 9.815, 5.572], [2.825, 8.132, 7.413], [5.985, 3.327, 9.694], [8.307, 6.558, 8.083], [2.994, 7.885, 5.806], [4.353, 8.061, 9.85], [2.917, 0.676, 9.938], [1.058, 3.927, 12.671], [8.932, 0.849, 6.622], [8.388, 9.582, 12.028], [9.318, 9.075, 5.304], [3.603, 5.219, 6.883], [0.397, 2.699, 6.875], [4.455, 2.186, 7.27], [5.073, 0.924, 6.433], [4.77, 3.553, 10.726], [0.84, 6.421, 10.434], [5.297, 2.321, 8.669], [10.45, 8.149, 7.412], [1.056, 3.74, 7.983], [2.12, 8.942, 10.729], [9.045, 8.014, 8.242], [8.076, 9.159, 7.664], [2.079, 5.664, 23.738], [2.112, 6.919, 20.108], [9.075, 5.664, 23.734], [7.604, 6.509, 16.538], [5.167, 4.208, 16.22], [3.744, 5.737, 19.736], [9.251, 5.986, 15.393], [7.17, 0.482, 19.594], [9.068, 2.855, 23.794], [2.074, 0.414, 23.744], [0.326, 1.706, 23.372], [0.33, 0.452, 21.788], [8.957, 2.31, 17.139], [9.081, 9.543, 22.274], [9.08, 0.416, 23.745], [0.325, 3.179, 21.985], [3.827, 6.954, 23.37], [0.829, 9.9, 18.006], [5.413, 6.961, 19.828], [5.576, 8.104, 23.797], [7.238, 5.786, 19.674], [5.572, 0.414, 23.73], [1.87, 8.329, 18.591], [7.334, 0.447, 21.787], [2.078, 4.292, 22.266], [7.698, 2.278, 18.816], [7.477, 8.271, 15.469], [2.204, 1.682, 19.745], [5.895, 3.259, 18.024], [5.549, 9.731, 20.162], [9.072, 4.29, 22.268], [7.313, 5.7, 21.788], [0.418, 5.726, 19.599], [3.788, 0.45, 19.544], [0.155, 7.281, 18.486], [5.57, 4.294, 22.27], [2.079, 2.856, 23.794], [9.061, 4.972, 20.094], [2.077, 8.106, 23.796], [5.527, 7.052, 16.627], [3.746, 9.421, 18.216], [7.271, 4.83, 17.815], [7.331, 8.425, 21.985], [9.023, 10.24, 20.014], [5.572, 5.662, 23.748], [9.844, 3.402, 15.833], [3.815, 0.445, 21.782], [3.438, 6.908, 17.999], [5.577, 9.536, 22.267], [5.569, 2.854, 23.794], [0.113, 2.15, 18.393], [3.828, 8.421, 21.977], [6.58, 9.95, 17.879], [3.822, 1.705, 23.364], [2.016, 3.124, 18.307], [3.824, 3.168, 21.969], [5.72, 4.426, 20.016], [7.326, 6.954, 23.372], [0.33, 8.425, 21.975], [0.331, 5.702, 21.783], [7.319, 3.174, 21.975], [0.41, 0.477, 19.534], [0.33, 6.958, 23.366], [2.078, 9.542, 22.268], [3.831, 5.698, 21.786], [5.424, 8.282, 18.333], [3.309, 1.666, 17.347], [7.514, 7.358, 18.389], [7.322, 1.708, 23.366], [9.082, 8.104, 23.797], [2.048, 4.365, 20.089], [6.77, 5.788, 14.665], [2.018, 1.012, 15.042], [8.417, 5.688, 13.692], [5.319, 1.704, 19.256], [7.745, 0.386, 14.157], [6.051, 3.547, 14.548], [5.012, 0.602, 13.509], [3.91, 6.629, 14.664], [2.089, 6.446, 14.095], [5.627, 7.699, 14.346], [8.939, 0.436, 16.716], [2.04, 9.657, 20.188], [2.343, 7.277, 12.584], [7.291, 10.231, 15.933], [5.382, 9.722, 14.714], [3.849, 4.296, 18.262], [0.774, 4.71, 17.847], [3.678, 5.595, 16.457], [6.898, 2.348, 16.307], [4.83, 4.386, 13.258], [4.394, 1.962, 14.763], [5.55, 7.773, 12.376], [0.308, 4.936, 15.918]]}, "structure_after_r2SCAN": {"cell_angstrom": [10.5, 10.5, 29.0], "elements": "Si Si O O O Si O Si Si O O Si O O Si O O O O O O Si O O Si Si Si Si O O O Si O O O O Si O Si O O O O O Si O O O Si O O Si O Si O O Si O O O Si O Si O O O O O Si O Si O O O O Hf O Hf O Hf O O Hf O Hf Hf O O Hf O O O Hf O Hf O Hf O O O Hf O Hf O Hf Hf O Hf O O O O O O O O O O O O Hf O O O O Hf Hf O O Hf O O O Hf Hf Hf O Hf O O Hf O O O O Ga O O Zr Ga O Ga Zr O O O Zr O O O Zr O O O O Ga", "tags": "0110110001000111101101101011110110011101111111001001001110100000110001002121111122221222211212122111112211122121112121212212121212222122211122111111111111111111111111", "positions_angstrom": [[5.265, 9.789, 6.258], [7.505, 5.804, 9.286], [8.251, 6.931, 12.412], [4.364, 3.748, 6.663], [8.653, 5.406, 10.353], [1.267, 7.633, 11.391], [2.082, 4.79, 7.314], [4.171, 7.804, 8.272], [0.012, 1.104, 6.985], [1.724, 0.311, 12.338], [4.382, 6.175, 7.991], [0.307, 8.926, 5.994], [2.952, 1.602, 7.468], [8.711, 1.578, 12.22], [8.943, 8.108, 11.53], [6.09, 1.942, 12.919], [4.064, 5.914, 11.145], [5.263, 8.869, 7.636], [-0.075, 4.011, 11.414], [-0.056, 8.182, 12.109], [6.665, 4.502, 8.784], [2.75, 10.198, 11.258], [1.788, 2.931, 9.196], [0.81, 10.486, 6.097], [8.703, 0.158, 12.994], [8.231, 9.89, 6.231], [2.891, 1.921, 15.653], [5.109, 7.12, 10.919], [2.459, 3.956, 11.966], [10.114, 0.042, 13.776], [0.596, 0.721, 8.483], [3.978, 4.447, 11.786], [7.635, 3.866, 13.12], [3.448, 6.298, 5.622], [4.139, 8.991, 5.332], [4.174, 10.213, 12.011], [0.973, 0.891, 13.62], [7.186, 2.758, 10.587], [2.056, 1.378, 8.801], [1.471, 6.136, 15.839], [9.108, 8.143, 9.884], [2.236, 3.434, 15.899], [6.469, 6.725, 10.123], [0.711, 2.443, 13.327], [10.231, 5.106, 10.252], [0.721, 4.982, 13.715], [1.498, 8.148, 5.203], [10.365, 4.466, 8.79], [7.439, 2.537, 12.151], [6.758, 9.815, 5.572], [2.825, 8.132, 7.413], [5.981, 3.331, 9.68], [8.307, 6.558, 8.083], [2.994, 7.885, 5.806], [4.324, 8.074, 9.851], [2.87, 0.635, 9.944], [0.987, 3.821, 12.598], [8.932, 0.849, 6.622], [8.291, 9.527, 11.923], [9.318, 9.075, 5.304], [3.603, 5.219, 6.883], [0.397, 2.699, 6.875], [4.455, 2.186, 7.27], [5.073, 0.924, 6.433], [4.779, 3.573, 10.715], [0.785, 6.35, 10.47], [5.297, 2.321, 8.669], [10.45, 8.149, 7.412], [1.056, 3.74, 7.983], [2.027, 8.853, 10.652], [9.045, 8.014, 8.242], [8.076, 9.159, 7.664], [1.763, 5.427, 23.615], [1.798, 6.71, 19.966], [8.759, 5.427, 23.611], [7.425, 6.389, 16.503], [4.93, 4.038, 16.152], [3.439, 5.546, 19.624], [9.067, 5.874, 15.325], [6.883, 0.291, 19.486], [8.752, 2.617, 23.671], [1.758, 0.176, 23.621], [0.01, 1.468, 23.249], [0.014, 0.215, 21.665], [8.686, 2.218, 17.063], [8.765, 9.306, 22.151], [8.764, 0.178, 23.623], [0.009, 2.941, 21.863], [3.511, 6.716, 23.247], [0.547, 9.704, 17.859], [5.121, 6.73, 19.735], [5.26, 7.866, 23.674], [6.944, 5.56, 19.563], [5.256, 0.176, 23.607], [1.567, 8.11, 18.436], [7.018, 0.209, 21.665], [1.762, 4.054, 22.144], [7.398, 2.095, 18.73], [7.25, 8.152, 15.462], [1.919, 1.456, 19.593], [5.594, 3.051, 17.951], [5.255, 9.5, 20.044], [8.756, 4.052, 22.145], [6.997, 5.463, 21.665], [0.109, 5.516, 19.48], [3.496, 0.228, 19.443], [-0.175, 7.079, 18.38], [5.254, 4.056, 22.148], [1.763, 2.618, 23.672], [8.764, 4.739, 19.977], [1.761, 7.869, 23.673], [5.328, 6.88, 16.574], [3.472, 9.23, 18.095], [7.02, 4.636, 17.696], [7.015, 8.187, 21.862], [8.727, 10.033, 19.888], [5.256, 5.424, 23.626], [9.594, 3.272, 15.73], [3.499, 0.207, 21.66], [3.196, 6.729, 17.905], [5.262, 9.298, 22.144], [5.253, 2.617, 23.672], [-0.178, 1.983, 18.314], [3.512, 8.183, 21.854], [6.336, 9.746, 17.795], [3.506, 1.467, 23.241], [1.738, 2.928, 18.199], [3.508, 2.931, 21.846], [5.424, 4.19, 19.888], [7.01, 6.716, 23.249], [0.014, 8.187, 21.852], [0.015, 5.464, 21.66], [7.003, 2.937, 21.852], [0.113, 0.263, 19.39], [0.014, 6.72, 23.243], [1.762, 9.304, 22.146], [3.515, 5.46, 21.663], [5.156, 8.089, 18.267], [3.146, 1.556, 17.23], [7.258, 7.175, 18.369], [7.006, 1.47, 23.243], [8.766, 7.866, 23.675], [1.741, 4.145, 19.975], [6.583, 5.674, 14.636], [1.851, 0.849, 14.986], [8.211, 5.623, 13.638], [5.03, 1.48, 19.172], [7.523, 0.188, 14.059], [5.869, 3.454, 14.487], [4.908, 0.498, 13.456], [3.705, 6.531, 14.645], [1.899, 6.401, 14.071], [5.42, 7.601, 14.357], [8.708, 0.345, 16.644], [1.722, 9.427, 20.052], [2.246, 7.279, 12.605], [7.057, 10.141, 15.884], [5.164, 9.625, 14.704], [3.555, 4.119, 18.164], [0.509, 4.524, 17.729], [3.448, 5.42, 16.372], [6.645, 2.142, 16.208], [4.647, 4.339, 13.239], [4.207, 1.863, 14.646], [5.465, 7.687, 12.388], [0.107, 4.787, 15.797]]}, "run_times": ["melt and quench of 2 cells with the learned potential PET-MAD, 64 runs (166 atoms): 2,154 to 4,766 s each on 4 vCPUs (AMD EPYC, Intel Xeon).", "r²SCAN relaxation, 128 runs (166 atoms): 99 to 749 s each on 16 vCPUs (AMD EPYC, Intel Xeon).", "HSE06 single point, 4 runs (166 atoms): 464 to 892 s each on 16 vCPUs (AMD EPYC, Intel Xeon)."]}